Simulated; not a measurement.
{"material": "amorphous SiO₂/largely crystalline HfO₂ with an oxide layer of 50% Ag and 50% Y, at 10.9×10¹⁴ cations/cm²", "family": "thinner and thicker dipole layers between amorphous silica and largely crystalline hafnia", "design": {"dopant": "Ag", "codopant": "Y", "share": 50, "cations": 12}, "added_cations_1e14_per_cm2": {"Ag": 5.44, "Y": 5.44}, "method": "Learned potentials made this structure. NEP89 quenched the two films, and PET-MAD relaxed them, and then, with every mass set to 25 u, melted the middle of the stack at 5000 K, held it at 3200 K for 4.5 ps, cooled it to 1400 K in 9 ps and then to 100 K, and relaxed it. r²SCAN at 500 eV (PAW, Γ point, dipole correction) then relaxed it for up to 12 steps, towards 0.12 eV/Å. Atoms tagged 0 stayed where the potentials put them, and those tagged 2 moved as one body. The undoped stacks' and crystalline oxides' values were calculated beforehand in the DFT code, with the same PAW files. A threshold shift is the vacuum step of a blank, which is the same stack with a layer of HfO₂, less this stack's. The blank's layer has as many cations as this one. What HSE06 adds to the blank is taken from a blank with eight. No cell was tested for whether bonds still join the silica to the hafnia.", "check_against_measurements": "At this dose the method failed its check. With La, Al and Y, mean shifts from the blank were 0.37 V off, where predicting no shift gives 0.29, though the three came out in the measured order. From the stack with no layer, which wasn't the check's zero, they were 0.20 V off. The measured values were interpolated or scaled from other doses, and the other elements and quantities are unchecked at this one. No measured shift was compared for Ag. Measured with Y alone, in other stacks: −0.14 V for 0.1 nm of its oxide, and −0.22 V for 0.7 nm (Zheng et al., IEEE Transactions on Electron Devices, 2022).", "limits": "There is no silicon channel, gate metal or fixed charge, and the layer was put at the interface by hand. The potentials have no explicit long-range electrostatics. PET-MAD's energies favour large dipoles more than r²SCAN's do, so it probably exaggerates differences between layers. The slab's free faces can set its gap. The melt's height is fixed by an assumed volume for each oxide, which the added thickness mostly repeats.", "note": "This is one small glass. Its step scatters from glass to glass by 0.6 to 1.2 V, depending on the layer, so only the mean of many is a prediction. A state's shares are as the DFT code divides it among the atoms, and another division would give other shares.", "zero_of_the_shifts": "The blank only adds HfO₂ to HfO₂, which should shift nothing, yet its vacuum step lies 0.41 ± 0.05 V from that of the stack with no layer, for an unknown cause. So the zero of these shifts is unsure by about that much, and those from the blank were mostly more negative than the measured ones.", "threshold_shift_of_all_cells_V": {"mean": -1.019, "standard_error": 0.088, "cells": 117, "mean_from_the_stack_with_no_layer": -0.579}, "r2SCAN": {"vacuum_step_hafnia_less_silica_eV": -1.195, "slab_gap_eV": 2.348, "highest_filled_state_shares": {"Si": 0.01, "O": 0.39, "Hf": 0.01, "Y": 0.01, "Ag": 0.58}, "lowest_empty_state_shares": {"Si": 0.01, "O": 0.42, "Hf": 0.03, "Y": 0.09, "Ag": 0.44}, "threshold_shift_V": -0.92, "largest_force_left_eV_per_angstrom": 0.084, "dopants": {"Ag": {"effective_coordination_number": 2.55, "oxygen_bond_angstrom": 2.183, "share_of_its_oxygens_on_Si": 0.38, "share_of_its_oxygens_on_Hf": 0.54}, "Y": {"effective_coordination_number": 5.4, "oxygen_bond_angstrom": 2.261, "share_of_its_oxygens_on_Si": 0.32, "share_of_its_oxygens_on_Hf": 0.64}}, "Si_O_Si_bridges": 43, "oxygens_on_one_Si": 10, "O_O_bonds": 0}, "structure_from_the_learned_potentials": {"cell_angstrom": [10.5, 10.5, 30.0], "elements": "Si O Si O Si O Si Si O O O Si O Si O O O Si O O O O Si O Si O O O O Si O O O O O O Si Si Si Si Si O O O O O Si O O O O O O O O O Si O O O Si Si O O O Si O Si O O Si Si O O Hf Hf O O Hf O Hf O O O O Hf Hf O Hf O Hf O O Hf O O O O O Hf O Hf O O O O Hf O O O O Hf O O Hf O O Hf Hf O O Hf O Hf Hf O Hf O O O Hf O O O Hf O O O O O O Hf Hf O O O Y Ag Y Y Y Y O O O O Ag Ag Ag O O O O Ag O Ag O Y", "tags": "010100001111110111111101100110010010111010000111100000100001010011010010121221122121122112221112211121211111221211112211122212121221221222121222111111111111111111111111", "positions_angstrom": [[3.743, 9.258, 7.206], [5.383, 4.417, 10.042], [0.996, 9.025, 6.365], [4.401, 2.244, 11.101], [5.669, 6.847, 7.372], [3.729, 0.395, 7.42], [1.188, 6.043, 6.045], [9.689, 3.949, 5.814], [6.406, 0.404, 11.752], [8.472, 9.406, 12.688], [9.685, 3.844, 12.375], [8.711, 1.3, 9.24], [1.025, 1.328, 17.175], [1.588, 4.382, 10.89], [6.398, 7.084, 8.797], [10.268, 7.413, 12.26], [4.762, 1.636, 13.507], [4.738, 4.765, 16.354], [0.326, 4.629, 9.879], [8.676, 0.088, 10.314], [5.122, 5.022, 12.553], [3.828, 10.305, 11.875], [3.985, 4.706, 6.167], [8.726, 1.492, 12.484], [4.912, 0.989, 12.035], [5.349, 4.508, 5.241], [6.988, 3.467, 7.075], [8.823, 2.667, 10.105], [2.1, 8.444, 12.387], [10.188, 5.199, 8.48], [9.614, 4.097, 7.441], [1.364, 0.47, 12.905], [8.946, 6.193, 8.764], [3.477, 3.138, 6.405], [1.856, 5.784, 11.751], [4.702, 2.614, 8.487], [6.184, 4.668, 11.417], [8.697, 7.843, 12.235], [4.267, 3.299, 9.851], [4.295, 1.884, 7.102], [8.568, 2.964, 11.689], [2.595, 9.152, 6.057], [4.532, 5.652, 7.417], [8.241, 4.316, 5.108], [0.747, 9.041, 7.975], [2.808, 3.984, 9.863], [1.228, 7.268, 11.62], [8.189, 7.9, 10.675], [1.224, 7.56, 10.037], [8.18, 1.117, 6.07], [0.695, 7.567, 5.698], [9.844, 1.242, 8.08], [0.072, 10.287, 5.876], [0.232, 5.026, 5.228], [1.73, 10.069, 10.327], [2.716, 5.594, 5.642], [6.854, 4.629, 5.923], [5.634, 1.477, 6.29], [7.288, 1.22, 8.481], [7.022, 3.362, 11.939], [9.772, 1.103, 6.428], [8.024, 0.169, 11.805], [5.046, 8.304, 6.87], [3.22, 8.6, 8.599], [7.363, 5.616, 10.855], [7.707, 6.693, 9.7], [6.85, 6.189, 6.433], [1.736, 8.858, 9.234], [0.929, 5.877, 7.656], [10.278, 2.436, 5.63], [2.214, 10.071, 11.903], [7.044, 1.832, 6.985], [1.393, 8.809, 16.708], [3.038, 3.15, 22.879], [7.972, 10.172, 20.71], [1.789, 6.642, 24.465], [5.892, 4.896, 24.889], [4.86, 3.537, 15.312], [2.766, 10.166, 20.799], [0.643, 4.893, 24.892], [1.79, 3.144, 24.465], [4.428, 3.292, 19.428], [8.287, 3.143, 22.879], [6.98, 1.555, 20.484], [9.201, 3.169, 15.204], [9.701, 8.392, 23.361], [7.039, 3.144, 24.466], [4.088, 6.773, 19.226], [2.884, 3.14, 20.752], [0.645, 8.393, 24.885], [4.452, 8.396, 23.361], [5.566, 10.146, 23.076], [4.208, 5.047, 21.224], [5.299, 5.122, 19.381], [1.681, 4.887, 20.914], [0.644, 1.394, 24.888], [8.286, 6.647, 22.879], [9.395, 1.373, 21.212], [1.56, 3.208, 19.121], [5.44, 8.384, 19.683], [3.086, 4.898, 24.837], [8.041, 6.623, 20.708], [0.315, 6.641, 23.076], [1.719, 1.409, 20.929], [4.166, 8.445, 21.252], [3.596, 1.74, 17.309], [0.177, 8.338, 19.602], [1.611, 8.383, 21.063], [0.317, 3.144, 23.075], [3.036, 10.144, 22.877], [6.57, 9.932, 19.119], [9.702, 4.892, 23.362], [1.378, 6.695, 19.169], [9.392, 6.65, 19.218], [1.898, 3.212, 16.955], [9.177, 3.239, 19.025], [8.336, 1.398, 24.837], [1.788, 10.143, 24.462], [2.48, 10.353, 17.366], [1.407, 9.996, 19.165], [4.198, 1.27, 21.156], [9.702, 1.395, 23.361], [5.894, 1.394, 24.891], [7.038, 6.645, 24.464], [8.176, 3.118, 20.815], [3.086, 8.394, 24.836], [2.745, 6.64, 20.783], [3.086, 1.396, 24.83], [9.421, 8.374, 21.201], [8.333, 4.896, 24.834], [4.452, 4.896, 23.362], [9.442, 4.884, 21.169], [8.337, 8.395, 24.837], [8.286, 10.146, 22.88], [0.258, 4.947, 19.354], [5.566, 3.145, 23.077], [3.037, 6.645, 22.879], [5.895, 8.397, 24.888], [9.318, 9.954, 19.161], [0.313, 10.143, 23.075], [6.027, 4.72, 17.387], [4.454, 1.394, 23.36], [7.04, 10.145, 24.466], [5.565, 6.646, 23.074], [6.612, 6.798, 19.225], [3.979, 10.03, 15.995], [8.183, 3.553, 16.963], [6.24, 6.56, 14.238], [5.267, 1.305, 19.08], [3.659, 3.626, 13.399], [0.207, 1.39, 19.346], [0.32, 2.399, 13.642], [1.986, 3.161, 14.926], [6.926, 4.706, 20.54], [6.75, 1.815, 17.07], [4.573, 6.058, 15.385], [4.228, 8.05, 15.682], [8.189, 0.339, 17.554], [8.703, 5.023, 14.224], [0.382, 4.562, 17.332], [6.907, 8.415, 21.119], [3.912, 9.934, 19.019], [8.044, 6.896, 13.332], [1.56, 8.775, 14.599], [1.76, 3.303, 12.094], [2.013, 6.665, 16.82], [3.358, 4.692, 17.22], [5.061, 1.387, 15.698]]}, "structure_after_r2SCAN": {"cell_angstrom": [10.5, 10.5, 30.0], "elements": "Si O Si O Si O Si Si O O O Si O Si O O O Si O O O O Si O Si O O O O Si O O O O O O Si Si Si Si Si O O O O O Si O O O O O O O O O Si O O O Si Si O O O Si O Si O O Si Si O O Hf Hf O O Hf O Hf O O O O Hf Hf O Hf O Hf O O Hf O O O O O Hf O Hf O O O O Hf O O O O Hf O O Hf O O Hf Hf O O Hf O Hf Hf O Hf O O O Hf O O O Hf O O O O O O Hf Hf O O O Y Ag Y Y Y Y O O O O Ag Ag Ag O O O O Ag O Ag O Y", "tags": "010100001111110111111101100110010010111010000111100000100001010011010010121221122121122112221112211121211111221211112211122212121221221222121222111111111111111111111111", "positions_angstrom": [[3.743, 9.258, 7.206], [5.425, 4.397, 10.023], [0.996, 9.025, 6.365], [4.411, 2.245, 11.086], [5.669, 6.847, 7.372], [3.729, 0.395, 7.42], [1.188, 6.043, 6.045], [9.689, 3.949, 5.814], [6.417, 0.392, 11.688], [8.459, 9.402, 12.678], [9.718, 3.821, 12.349], [8.711, 1.299, 9.237], [1.093, 1.349, 17.1], [1.6, 4.373, 10.875], [6.398, 7.084, 8.797], [10.301, 7.447, 12.221], [4.784, 1.604, 13.467], [4.823, 4.75, 16.299], [0.334, 4.614, 9.863], [8.71, 0.076, 10.298], [5.12, 5.04, 12.52], [3.857, 10.282, 11.809], [3.985, 4.706, 6.167], [8.709, 1.481, 12.477], [4.927, 0.973, 11.993], [5.349, 4.508, 5.241], [6.988, 3.467, 7.075], [8.81, 2.66, 10.105], [2.152, 8.424, 12.346], [10.188, 5.199, 8.48], [9.614, 4.097, 7.441], [1.417, 0.446, 12.901], [8.946, 6.193, 8.764], [3.477, 3.138, 6.405], [1.854, 5.769, 11.747], [4.702, 2.614, 8.487], [6.202, 4.674, 11.406], [8.73, 7.851, 12.213], [4.28, 3.308, 9.846], [4.295, 1.884, 7.102], [8.576, 2.955, 11.692], [2.595, 9.152, 6.057], [4.532, 5.652, 7.417], [8.241, 4.316, 5.108], [0.747, 9.041, 7.975], [2.833, 4.01, 9.85], [1.258, 7.258, 11.594], [8.207, 7.91, 10.659], [1.247, 7.536, 10.012], [8.18, 1.117, 6.07], [0.695, 7.567, 5.698], [9.844, 1.242, 8.08], [0.072, 10.287, 5.876], [0.232, 5.026, 5.228], [1.72, 10.059, 10.318], [2.716, 5.594, 5.642], [6.854, 4.629, 5.923], [5.634, 1.477, 6.29], [7.288, 1.22, 8.481], [7.041, 3.383, 11.955], [9.772, 1.103, 6.428], [8.034, 0.161, 11.776], [5.046, 8.304, 6.87], [3.22, 8.6, 8.599], [7.375, 5.629, 10.855], [7.711, 6.701, 9.698], [6.85, 6.189, 6.433], [1.737, 8.849, 9.229], [0.929, 5.877, 7.656], [10.278, 2.436, 5.63], [2.243, 10.051, 11.88], [7.044, 1.832, 6.985], [1.514, 8.821, 16.644], [3.099, 3.185, 22.799], [8.04, 10.212, 20.63], [1.85, 6.677, 24.386], [5.953, 4.932, 24.81], [4.92, 3.524, 15.251], [2.842, 10.198, 20.725], [0.703, 4.928, 24.812], [1.85, 3.179, 24.386], [4.5, 3.322, 19.36], [8.348, 3.179, 22.8], [7.053, 1.593, 20.402], [9.282, 3.158, 15.14], [9.762, 8.427, 23.282], [7.1, 3.18, 24.386], [4.161, 6.798, 19.149], [2.958, 3.164, 20.672], [0.706, 8.428, 24.806], [4.512, 8.431, 23.281], [5.627, 10.181, 22.996], [4.278, 5.086, 21.142], [5.373, 5.15, 19.314], [1.754, 4.917, 20.841], [0.705, 1.43, 24.809], [8.347, 6.683, 22.799], [9.463, 1.409, 21.135], [1.638, 3.234, 19.05], [5.521, 8.417, 19.602], [3.146, 4.933, 24.758], [8.116, 6.656, 20.626], [0.376, 6.676, 22.996], [1.784, 1.437, 20.854], [4.239, 8.479, 21.17], [3.674, 1.749, 17.23], [0.256, 8.371, 19.536], [1.678, 8.416, 20.996], [0.378, 3.18, 22.996], [3.096, 10.179, 22.798], [6.648, 9.971, 19.045], [9.763, 4.928, 23.283], [1.45, 6.725, 19.098], [9.463, 6.681, 19.146], [1.965, 3.224, 16.9], [9.252, 3.258, 18.953], [8.397, 1.433, 24.757], [1.849, 10.178, 24.383], [2.562, 10.382, 17.31], [1.478, 10.029, 19.096], [4.266, 1.3, 21.073], [9.763, 1.43, 23.282], [5.954, 1.43, 24.811], [7.098, 6.68, 24.385], [8.244, 3.149, 20.743], [3.147, 8.43, 24.756], [2.818, 6.676, 20.704], [3.147, 1.432, 24.751], [9.489, 8.403, 21.121], [8.394, 4.931, 24.754], [4.512, 4.931, 23.282], [9.517, 4.912, 21.091], [8.398, 8.43, 24.758], [8.347, 10.181, 22.8], [0.336, 4.978, 19.294], [5.626, 3.18, 22.997], [3.097, 6.68, 22.799], [5.955, 8.433, 24.809], [9.391, 9.991, 19.095], [0.374, 10.179, 22.996], [6.11, 4.709, 17.329], [4.515, 1.43, 23.28], [7.101, 10.18, 24.387], [5.626, 6.682, 22.995], [6.686, 6.824, 19.155], [4.066, 10.034, 15.938], [8.267, 3.55, 16.907], [6.335, 6.527, 14.213], [5.347, 1.341, 19.004], [3.688, 3.612, 13.369], [0.272, 1.414, 19.274], [0.376, 2.382, 13.622], [2.031, 3.177, 14.869], [7.0, 4.73, 20.462], [6.839, 1.832, 17.007], [4.67, 6.064, 15.368], [4.386, 8.064, 15.672], [8.286, 0.293, 17.388], [8.826, 5.037, 14.196], [0.454, 4.58, 17.27], [6.978, 8.45, 21.035], [3.991, 9.967, 18.943], [8.12, 6.886, 13.312], [1.686, 8.675, 14.549], [1.784, 3.28, 12.056], [2.13, 6.654, 16.744], [3.446, 4.678, 17.166], [5.165, 1.37, 15.633]]}, "run_times": ["melt and quench of 2 cells with the learned potential PET-MAD, 64 runs (168 atoms): 2,908 to 5,626 s each on 4 vCPUs (AMD EPYC, Intel Xeon).", "r²SCAN relaxation, 120 runs (168 atoms): 112 to 866 s each on 16 vCPUs (AMD EPYC, Intel Xeon).", "HSE06 single point, 4 runs (168 atoms): 666 to 1,757 s each on 16 vCPUs (AMD EPYC, Intel Xeon)."]}